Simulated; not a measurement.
{"formula": "AgCo5Se8", "space_group": "Cm", "property": "relaxed structure and formation energy", "method": {"name": "r²SCAN", "program": "dft", "known_error": "On magnetic metals in our tests, it missed measured formation enthalpies by 0.08 eV per atom and volumes by 2% on average. Its competing phases and elements may have used any of our builds. Put on one zero, their energies agreed within 0.13 meV per atom in nine of ten, but about one magnetic run in fifty ended in another state."}, "notes": ["The hull is built from a list of measured and predicted phases of these elements, in the same method. Most of those were relaxed by a learned potential and then loosely by DFT, which in a few left the potential's cell as it was.", "In our tests the cohesive energies of 22 transition metals missed by 0.4 eV per atom on average, and a compound carries its elements' errors in proportion.", "A label such as Co1 counts that element's sites, in the structure's order.", "The formation energy is relative to fcc Ag, ferromagnetic fcc Co (lower in r²SCAN than its usual form) and trigonal Se.", "Our list of phases has no other structure of this formula, so none was compared.", "Without a U, r²SCAN can turn an insulating sulfide or selenide with moments into a metal, as r²SCAN did GaV₄S₈ in our tests, though most such metals had no gap in HSE06 either.", "r²SCAN can give a metal moments that are too large, or that the real one lacks, and can choose the wrong order."], "caution": "Some of these results are doubtful; see the notes after them.", "structure": {"cell": {"a": 18.544, "b": 3.509, "c": 8.214, "beta": 107.22}, "sites": [["Ag", "2a", 0, -0.5, 0], ["Co", "2a", 0.1273, 0, 0.4908], ["Co", "2a", 0.1777, 0, 0.8252], ["Co", "2a", 0.4744, 0, 0.5234], ["Co", "2a", 0.7742, 0, 0.1917], ["Co", "2a", 0.8159, 0, 0.5496], ["Se", "2a", 0.0423, 0, 0.698], ["Se", "2a", 0.2376, 0, 0.366], ["Se", "2a", 0.2994, 0, 0.0273], ["Se", "2a", 0.391, 0, 0.7021], ["Se", "2a", 0.55, 0, 0.3363], ["Se", "2a", 0.6539, 0, 0.9981], ["Se", "2a", 0.712, 0, 0.6695], ["Se", "2a", 0.8978, 0, 0.3833]], "relaxed_in": "r²SCAN", "before_relaxation": {"source": "a calculated one from the Alexandria database", "space_group": "Cm", "cell": {"a": 18.557, "b": 3.544, "c": 8.022, "beta": 105.99}, "sites": [["Ag", "2a", 0, 0, 0], ["Co", "2a", 0.112, 0, 0.4615], ["Co", "2a", 0.1606, 0, 0.7985], ["Co", "2a", 0.4579, 0, 0.4956], ["Co", "2a", 0.7567, 0, 0.1745], ["Co", "2a", 0.798, 0, 0.5148], ["Se", "2a", 0.0252, 0, 0.6705], ["Se", "2a", 0.2185, 0, 0.3389], ["Se", "2a", 0.2809, 0, 0.0004], ["Se", "2a", 0.3717, 0, 0.6744], ["Se", "2a", 0.5356, 0, 0.3035], ["Se", "2a", 0.6372, 0, 0.9752], ["Se", "2a", 0.6926, 0, 0.635], ["Se", "2a", 0.8839, 0, 0.3489]]}}, "values": {"formation_energy_eV_per_atom": -0.256, "energy_above_hull_meV_per_atom": 60, "cohesive_energy_eV_per_atom": 3.59, "band_gap_eV": 0.0, "states_at_fermi_level_per_eV_per_atom": 0.22, "unenhanced_sommerfeld_coefficient_mJ_per_K2_per_mol_of_atoms": 0.53, "density_g_per_cm3": 6.73, "volume_Å3_per_atom": 18.23, "magnetic_order": "antiferromagnetic", "kind_of_order_is_decided_in_this_method": false, "net_moment_μB_per_formula_unit": 0.0, "dimensions_of_bonding": 3, "is_polar": true, "nearest_neighbours_Å": {"Co–Se": 2.32, "Ag–Se": 2.64}, "neighbours": {"Ag": "5 Se (3 at 2.64 to 2.86 and 2 at 3.32 Å) [1 more Se at 3.79 Å]", "Co1": "6 Se at 2.38 to 2.64 Å and 1 Co at 2.63 Å [CoSe₆ octahedron, uneven bonds, angles 78 to 102°]", "Co2, Co4 and Co5": "6 Se at 2.32 to 2.48 Å and 1 Co at 2.63 to 2.81 Å [CoSe₆ octahedron, angles 82 to 102°]", "Co3": "6 Se at 2.34 to 2.43 Å [CoSe₆ octahedron, angles 83 to 97°]", "Se1": "4 Co (2 at 2.38, 1 at 2.42 and 1 at 2.64 Å) and 2 Ag at 3.32 Å", "Se2": "5 Co (4 at 2.48 and 1 at 2.54 Å)", "Se3": "3 Co (2 at 2.34 and 1 at 2.37 Å)", "Se4, Se5 and Se6": "3 Co at 2.33 to 2.43 Å and 1 Ag at 2.64 to 2.86 Å", "Se7": "5 Co (2 at 2.37, 1 at 2.41 and 2 at 2.52 Å)", "Se8": "4 Co (1 at 2.32, 2 at 2.34 and 1 at 2.36 Å)"}, "shortest_distances_of_other_pairs_Å": {"Ag–Ag": 3.51, "Ag–Co": 3.8}, "lowest_mixture_of_other_formulas": [{"formula": "Co3Se4", "space_group": "Fd-3m", "share_of_atoms": 0.625, "formation_energy_eV_per_atom": -0.339, "structure_is_from": "the Materials Project"}, {"formula": "CoSe2", "space_group": "Pnnm", "share_of_atoms": 0.268, "formation_energy_eV_per_atom": -0.335, "structure_is_from": "the Materials Project"}, {"formula": "Ag2Se", "space_group": "P2_12_12_1", "share_of_atoms": 0.107, "formation_energy_eV_per_atom": -0.132, "structure_is_from": "the Materials Project"}], "energy_above_that_mixture_meV_per_atom": 60}, "notes_on_the_results": {"notes": ["DFT reaches this structure both by itself and after a learned potential has taken the relaxation's first steps. No distortion of lower symmetry was looked for, except any that an order of spins or orbitals brings, so the crystal may be unstable against one.", "The states at the Fermi level are averaged over about 0.1 eV. Its bands overlap so little that this average may be what gives it most of them, so they and the Sommerfeld coefficient are only rough.", "The crystal's relaxation moved far from the starting structure.", "Through its 5 Se, Ag shares a face with 1 Co, edges with 2 Co, and corners with 2 Ag (Ag–Se–Ag 64°) and 10 Co. Through its 6 Se, each Co shares faces with 0 to 1 Ag and 0 to 1 Co, edges with 0 to 2 Ag and 4 to 6 Co, and corners with 0 to 4 Ag and 4 to 6 Co (Co–Se–Co 124 to 131°).", "The magnetic order is undecided, since a start with parallel spins from this structure ends lower.", "Relaxed from the crystal's structure, a start with parallel spins ends as low or lower, so the magnetic order is in doubt.", "It has no gap, as the valence and conduction bands overlap, by at least 0.06 eV."]}, "run_times": {"relaxation_and_ground_state": ["The learned potential PET-OMat, first guess at the structure, which DFT may not use (14 atoms): 12 s on 4 vCPUs (AMD EPYC).", "r²SCAN single point, 2 runs (14 atoms, 40 k-points, spin-polarised): 46 to 53 s each on 4 vCPUs (Intel Xeon).", "r²SCAN single point, 39 runs: from 13 s (14 atoms, 192 k-points, spin-polarised, light settings) to 7.1 min (28 atoms, 96 k-points, spin-polarised, light settings) on 16 vCPUs, summing to 47 min.", "r²SCAN relaxation, 9 runs: from 34 s (14 atoms, 192 k-points, 10 steps) to 5.5 min (28 atoms, 96 k-points, spin-polarised, 17 steps) on 16 vCPUs, summing to 22 min.", "r²SCAN single point with band energies, 2 runs (28 atoms, 200 k-points, spin-polarised): 6.0 min (bands at 45 k-points) and 15 min (bands at 258 k-points) on 16 vCPUs (Intel Xeon).", "Together these used 24 vCPU-hours."]}}